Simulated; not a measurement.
{"formula": "C10H12CuN8O", "space_group": "P-1", "property": "magnetic ground state among collinear orders", "method": {"name": "r²SCAN+rVV10", "program": "dft", "known_error": "On insulators without a U in our tests, it told rightly whether a magnet has a net moment or is an antiferromagnet in 124 of 135, missed measured ordered moments by 0.4 μB on average, and gave an order to 9 of 22 that really have none. Its competing phases and elements may have used any of our builds. Put on one zero, their energies agreed within 0.13 meV per atom in nine of ten, but about one magnetic run in fifty ended in another state."}, "notes": ["The moments are spins alone, and a site's is that within a sphere whose radius is about 0.4 of its atom's shortest bond.", "A label such as N2 counts that element's sites, in the structure's order.", "r²SCAN makes azides too stable beside N₂. So an azide can seem stable though the real one would release energy by giving off N₂.", "r²SCAN binds monovalent Cu in oxides too weakly against divalent Cu and the metal, by about 0.1 eV for each Cu atom in our test against measurement. So it makes Cu₂O unstable against CuO and Cu, though the real one is stable.", "Without a U, the gap in r²SCAN+rVV10 of a compound with moments on an open d shell can be several times too narrow."], "caution": "Some of these results are doubtful; see the notes after them.", "structure": {"cell": {"a": 7.587, "b": 8.427, "c": 10.829, "alpha": 70.95, "beta": 84.2, "gamma": 73.79}, "sites": [["Cu", "2i", 0.1936, 0.2135, 0.447], ["C", "2i", 0.054, 0.6381, 0.7725], ["C", "2i", 0.0658, 0.1005, 0.1188], ["C", "2i", 0.0694, 0.753, 0.9445], ["C", "2i", 0.1367, 0.0924, 0.2344], ["C", "2i", 0.1309, 0.6204, 0.8885], ["C", "2i", 0.3002, 0.0946, 0.7217], ["C", "2i", 0.3671, 0.1008, 0.834], ["C", "2i", 0.3822, 0.3437, 0.5976], ["C", "2i", 0.4432, 0.2357, 0.8264], ["C", "2i", 0.4506, 0.3596, 0.7056], ["O", "2i", 0.2532, 0.9268, 0.5218], ["N", "2i", 0.0591, 0.711, 0.4799], ["N", "2i", 0.0775, 0.221, 0.2877], ["N", "2i", 0.0866, 0.6837, 0.3768], ["N", "2i", 0.1179, 0.6555, 0.2782], ["N", "2i", 0.3084, 0.2137, 0.6053], ["N", "2i", 0.422, 0.2534, 0.3452], ["N", "2i", 0.4299, 0.2891, 0.2285], ["N", "2i", 0.4411, 0.3235, 0.1164], ["H", "2i", 0.0957, 0.5383, 0.7252], ["H", "2i", 0.1167, -0.0082, 0.0811], ["H", "2i", 0.1247, 0.7394, 0.0371], ["H", "2i", 0.187, 0.8478, 0.5105], ["H", "2i", 0.2436, -0.018, 0.2869], ["H", "2i", 0.2363, 0.5046, 0.9353], ["H", "2i", 0.2377, -0.0067, 0.7228], ["H", "2i", 0.3688, 0.8554, 0.5668], ["H", "2i", 0.3591, 0.0003, 0.9252], ["H", "2i", 0.384, 0.4364, 0.5013], ["H", "2i", 0.4925, 0.2471, 0.9129], ["H", "2i", 0.5069, 0.4681, 0.6952]], "relaxed_in": "r²SCAN+rVV10", "starting_structure": "a measured one from the Crystallography Open Database"}, "values": {"magnetic_order": "antiferromagnetic", "kind_of_order_is_decided_in_this_method": false, "net_moment_μB_per_formula_unit": 0.0, "site_moments_μB": {"Cu": [0.6, -0.6], "N2": [0.05, -0.05], "N5": [0.05, -0.05]}, "list_of_orders": [{"order": "spins opposed in none of the Cu–Cu pairs at 4.99 Å, none at 5.04 Å, all at 5.32 Å and all at 9.64 Å", "energy_meV_per_magnetic_atom": -0.2}, {"order": "spins opposed in all of the Cu–Cu pairs at 4.99 Å, none at 5.04 Å, all at 5.32 Å and all at 9.64 Å", "energy_meV_per_magnetic_atom": -0.1}, {"order": "spins opposed in none of the Cu–Cu pairs at 4.99 Å, all at 5.04 Å, all at 5.32 Å and all at 9.64 Å", "energy_meV_per_magnetic_atom": -0.1}, {"order": "the ground state's order (spins opposed in all of the Cu–Cu pairs at 4.99 Å, all at 5.04 Å, all at 5.32 Å and all at 9.64 Å)", "energy_meV_per_magnetic_atom": -0.1}, {"order": "parallel spins", "energy_meV_per_magnetic_atom": 0}]}, "ground_state": {"method": "r²SCAN+rVV10", "program": "dft", "energy_above_hull_meV_per_atom": 299}, "notes_on_the_results": {"notes": ["By their coarse meshes of k-points, the list's energies can be several meV off.", "The lowest orders that were compared lie within 1 meV per magnetic atom of each other, so in this method the crystal would order only below about 10 K, if at all, unless other pairs of spins couple more strongly.", "Its volume ends 7% smaller than in the measured structure from which it began. The calculation leaves out thermal and zero-point expansion.", "The magnetic order is undecided, since the lowest states are too close to rank with confidence. One of them has a net moment of 1.0 μB per formula unit, and the values are for another. Spins are opposed in all of the Cu–Cu pairs at 4.99 Å and in all at 5.04 Å. The spins form alternating (010) layers, 3.3 to 4.4 Å apart.", "This is the lowest state found from 17 collinear starts. The list's distances and energies, per Cu, are from rougher runs with fewer k-points, on the structure relaxed from parallel spins. With the full k-points, and relaxed only where that promised a gain, this state lies 0.1 meV per Cu below parallel spins. Relaxing this order promised next to no gain, so its structure is the one to which the parallel start relaxed. The gap depends on the order: in r²SCAN+rVV10 and on the same k-points, another state, with a net moment of 1.0 μB per formula unit, has a gap that is 0.05 eV narrower. The list leaves out further states, from −0.1 up."]}}